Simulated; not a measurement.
{"formula": "MgZn2Al2", "space_group": "I4/mmm", "property": "electric field gradients and quadrupole couplings", "method": {"name": "r²SCAN", "program": "dft", "known_error": "In our tests on 74 crystals, 83 quadrupole couplings of various elements lay typically 10% from the measured ones, and within 25% four times in five, though small ones can be far off."}, "notes": ["The gradients are for atoms at rest. Vzz is the tensor's principal value of largest size. A coupling is the size of eQVzz/h, for the isotope's tabulated quadrupole moment Q (Stone, IAEA, INDC(NDS)-0833, 2021)."], "caution": "Some of these results are doubtful; see the notes after them.", "values": {"sites": {"Mg": {"Vzz_1e21_V_per_m2": 0.41, "asymmetry": 0.0, "isotope": "25Mg", "quadrupole_coupling_size_MHz": 1.97, "highest_NQR_line_MHz": 0.59}, "Zn": {"Vzz_1e21_V_per_m2": -6.21, "asymmetry": 0.0, "isotope": "67Zn", "quadrupole_coupling_size_MHz": 18.3, "highest_NQR_line_MHz": 5.49}, "Al": {"Vzz_1e21_V_per_m2": 0.03}}}, "structure": {"cell": {"a": 3.886, "c": 11.611}, "sites": [["Mg", "2a", 0, 0, 0], ["Zn", "4e", 0, 0, 0.3973], ["Al", "4d", 0, 0.5, 0.25]], "relaxed_in": "r²SCAN", "starting_structure": "a guess, made by putting other elements into another crystal's structure, and relaxing or resizing it with learned potentials"}, "ground_state": {"method": "r²SCAN", "program": "dft", "energy_above_hull_meV_per_atom": 75, "magnetic_order": "none"}, "notes_on_the_results": {"notes": ["By Löwdin's projections, Al's p orbital along the axis of Vzz holds 1.16 electrons, and the two across it 0.84 each on average. These counts move charge from anions to cations, so they compare only between sites with like neighbours, and to about 0.03 electron. In our tests such counts followed large changes of a gradient, but not always those of about 10%.", "At Mg and Zn, a coarser mesh of k-points may change the gradient by up to a quarter, or by 0.04 × 10²¹ V/m² where it is small.", "At Al the asymmetry comes out as 0.00, with Vzz along c, and 27Al's coupling and highest NQR line as 0.104 and 0.031 MHz. Only Vzz is given as a value, and it shows only that the gradient is near zero, since in a metal so small a one may be mostly the k-mesh's noise."]}, "run_times": {"this_property": ["r²SCAN single point with electric field gradients, 2 runs (5 atoms): 12 s (2,048 k-points) and 18 s (4,608 k-points) on 4 vCPUs (AMD EPYC).", "r²SCAN single point (5 atoms, 972 k-points): 8 s on 4 vCPUs (AMD EPYC).", "Together these used 2.5 vCPU-minutes."]}}